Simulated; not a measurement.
{"formula": "La2NiRuO6", "space_group": "R-3", "property": "orbital make-up of the electronic states", "method": {"name": "r²SCAN+U (U = 2.4 eV on Ni), with Löwdin's projections of the states", "program": "our DFT code", "known_error": "In our tests on eleven compounds of Cr to Ni, VASP's U, which acts on other orbitals than our DFT code's, gave the d states 1 to 9 points more of the valence edge, in one made the lowest empty state another band's, and moved the d states' centre up by up to 0.4 eV and the anion's p down by up to 0.6 in the five where those were compared, while another choice of orbitals often changes a share by 10 to 60% of itself."}, "notes": ["Our DFT code projects the states on free atoms' orbitals, made orthogonal by Löwdin's method, and our own script averages over energy, so counts and shares are approximate.", "A shell's centre is the mean energy of the middle 80% of its filled states, over all its element's atoms, and its marks are the means around their 10% and 90% points. Its count includes its share of the bonds, so a formally empty shell has one too.", "What a shell has below the lowest energy that is counted, as in the 2s bands of N, O and F, is left out, so its count can be short.", "Energies are from the valence-band top, and states are counted down to −12 eV. A shell may have gaps between its marks, so its centre is a mean and needn't be a level. Weight in a distant band can pull a mark far out, and the centre too.", "The U lowers the filled states of the shell that it acts on and raises the empty ones, so these figures depend on its size.", "The shares of the highest filled and the lowest empty state are means over any states that are degenerate with them. Those within 0.3 eV can differ, since a flatter band nearby can outweigh that state.", "The rest of the states lies in shells that aren't named, such as most elements' outer s, or in no orbital, as between the atoms. Most metals' empty p shells aren't projected on, so their neighbours' counts and shares take in part of that weight.", "The d shell of La is wide enough to take in part of the neighbours' states, so its weight in the filled states can be too high.", "The f shell of La is empty in the free atom, so its count is mixed in from other states, and its weight in the filled states depends much on the projection.", "The remaining notes are on the crystal's structure and ground state.", "r²SCAN+U can choose the wrong magnetic order, or give one to a crystal that really has none.", "With a U, an order of the d orbitals can distort a crystal far more than it really does."], "caution": "The crystal's structure or ground state is in some doubt; see the notes after the results.", "values": {"filled_shells": {"La 5d": {"electrons_per_atom": 1.1, "centre_eV": -4.39, "lower_mark_eV": -6.4, "upper_mark_eV": -2.0}, "La 4f": {"electrons_per_atom": 0.2, "centre_eV": -3.4, "lower_mark_eV": -5.6, "upper_mark_eV": -1.3}, "Ni 3d": {"electrons_per_atom": 8.2, "centre_eV": -4.06, "lower_mark_eV": -6.6, "upper_mark_eV": -2.1}, "Ru 4d": {"electrons_per_atom": 5.9, "centre_eV": -3.89, "lower_mark_eV": -6.7, "upper_mark_eV": -0.3}, "O 2p": {"electrons_per_atom": 4.9, "centre_eV": -4.0, "lower_mark_eV": -6.4, "upper_mark_eV": -2.0}}, "shares_within_0.3_eV_of_the_valence_band_top_percent": {"Ru 4d": 61, "O 2p": 30, "La 5d": 4, "La 4f": 2, "Ni 3d": 1, "the rest": 2}, "shares_within_0.3_eV_of_the_conduction_band_bottom_percent": {"Ru 4d": 68, "O 2p": 24, "La 5d": 4, "La 4f": 2, "Ni 3d": 1, "the rest": 2}, "shares_of_the_highest_filled_state_percent": {"Ru 4d": 62, "O 2p": 30, "La 5d": 3, "La 4f": 1, "the rest": 4}, "shares_of_the_lowest_empty_state_percent": {"Ru 4d": 73, "O 2p": 18, "La 5d": 4, "La 4f": 2, "the rest": 3}}, "structure": {"cell": {"a": 5.685, "c": 13.101}, "sites": [["La", "6c", 0, 0, 0.2512], ["Ni", "3a", 0, 0, 0], ["Ru", "3b", 0, 0, 0.5], ["O", "18f", 0.0038, 0.4223, 0.2484]], "relaxed_in": "r²SCAN+U (U = 2.4 eV on Ni)", "starting_structure": "a calculated one from the Alexandria database"}, "ground_state": {"method": "r²SCAN+U", "program": "our DFT code", "energy_above_hull_meV_per_atom": 10, "magnetic_order": "ferrimagnetic"}, "notes_on_the_results": {"notes": ["The remaining notes are on the crystal's structure and ground state.", "The crystal's relaxation began in space group C2/m with 10 atoms in the primitive cell, and didn't keep that symmetry, though it ended within 0.03 Å of some that it had lacked.", "The crystal lies 10 meV per atom above another structure of this formula, a measured one (COD 1530733) in space group P2_1/c.", "Against the structure on which the magnetic orders were first compared, the lowest one's relaxation strains the crystal by up to 3.3% and shifts atoms by up to 0.33 Å.", "The electrons with a U may settle in several states, and this is the lowest that a search found in this cell.", "The crystal has moments on Ru, which has no U, and in our tests on such compounds the gap in r²SCAN+U was typically a third of HSE06's.", "The ground state leaves out spin–orbit coupling, which is strong on Ru, and can change or remove the moments, and with them the order and any gap."]}, "run_times": {"this_property": ["Our DFT code, r²SCAN+U single point with density of states (20 atoms, 120 k-points, 700-point k-mesh for the density of states, spin-polarised): 4.0 min on 16 vCPUs (AMD EPYC)."]}}